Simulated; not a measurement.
{"formula": "TmNi4Au", "space_group": "F-43m", "property": "electric field gradients and quadrupole couplings", "method": {"name": "r²SCAN", "program": "our DFT code", "known_error": "In our tests on 74 crystals, none a known magnet or with a U, 83 quadrupole couplings lay typically 10% from the measured ones, but small ones can be far off, and in four salts with nearly degenerate d orbitals Fe's Mössbauer splittings were mostly 1.6 to 3 times too large."}, "notes": ["The gradients are for atoms at rest. Vzz is the tensor's principal value of largest size. A coupling is the size of eQVzz/h, for the isotope's tabulated quadrupole moment Q (Stone, IAEA, INDC(NDS)-0833, 2021).", "Spin–orbit coupling is left out, which can move the gradients at and beside Au. In our tests it moved some heavy elements' by next to nothing, and Bi's in Bi₂Se₃ by over half.", "The gradient at Ni is less sure than the known error says. In our repeats of gradients over 0.3 × 10²¹ V/m² that passed our other checks, our DFT code's and VASP's sizes differed by over a quarter at 17 of 48 sites of Ni and 12 of 44 of Ir, against 4% of all others.", "The gradients are those of the magnetic state, whose order, uneven filling of the orbitals or slight distortion can give a site a gradient or an asymmetry that the structure's symmetry forbids. Where it makes a site's atoms differ, the largest is given. An NQR line leaves out the hyperfine field of that order, which would split it.", "In our tests on five metals of lanthanides with 4f in the core, each relaxed in both codes, our DFT code's and VASP's gradients at atoms other than the lanthanide and Pt differed by up to a quarter, and small ones and their asymmetries by more.", "Any hyperfine field from the 4f moments of Tm is left out.", "The remaining notes are on the crystal's structure and ground state.", "Tm is calculated as trivalent, with its 4f electrons held in the core, so their moment and levels are left out. Its PAW file is pslibrary's, regenerated with an added f projector that was set by agreement with VASP.", "The ground state's values with spin–orbit coupling are our DFT code's without it, plus the changes that VASP finds in r²SCAN, since our DFT code can't add it with our PAW files that hold 4f electrons in the core."], "caution": "The crystal's structure or ground state is in some doubt; see the notes after the results.", "structure": {"cell": {"a": 6.867}, "sites": [["Tm", "4a", 0, 0, 0], ["Ni", "16e", 0.6242, 0.6242, 0.6242], ["Au", "4c", 0.25, 0.25, 0.25]], "relaxed_in": "r²SCAN", "starting_structure": "a calculated one from the Materials Project"}, "values": {"sites": {"Tm": {"Vzz_1e21_V_per_m2": 0.0}, "Ni": {"Vzz_1e21_V_per_m2": 0.28, "asymmetry": 0.0, "Vzz_axis": "along ⟨111⟩", "isotope": "61Ni", "quadrupole_coupling_size_MHz": 1.08, "highest_NQR_line_MHz": 0.539}, "Au": {"Vzz_1e21_V_per_m2": 0.0}}}, "ground_state": {"method": "r²SCAN", "program": "our DFT code", "energy_above_hull_meV_per_atom": 7, "magnetic_order_without_4f_moments": "ferromagnetic"}, "notes_on_the_results": {"notes": ["Among the atoms of Ni, Vzz lies along 4 different directions.", "By Löwdin's projections, Ni's d orbitals hold 8.87 electrons, and dxy + dx²−y² − (dxz + dyz)/2 − dz² is +0.16, with z along the axis of Vzz. These counts move charge from anions to cations, so they compare only between sites with like neighbours, and to about 0.03 electron. A positive imbalance makes Vzz more positive, but uneven p orbitals, which aren't counted, often outweigh it.", "The remaining notes are on the crystal's structure and ground state.", "DFT often gives a metal weak moments, outside its 4f shells, that the real one lacks, so this one's may not be real."]}, "run_times": {"this_property": ["Our DFT code, r²SCAN single point with electric field gradients (6 atoms, 17×17×17 k-mesh, spin-polarised): 32 s on 16 vCPUs (AMD EPYC).", "Our DFT code, r²SCAN single point with electric field gradients (6 atoms, 13×13×13 k-mesh, spin-polarised): 53 s on 4 vCPUs (AMD EPYC).", "Our DFT code, r²SCAN single point (6 atoms, 10×10×10 k-mesh, spin-polarised): 44 s on 4 vCPUs (AMD EPYC).", "Together these used 15 vCPU-minutes."]}}